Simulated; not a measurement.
{"formula": "Ca2Pd4GaSn3", "space_group": "P-4m2", "property": "electric field gradients and quadrupole couplings", "method": {"name": "r²SCAN", "program": "our DFT code", "known_error": "In our tests on 74 crystals, 83 quadrupole couplings of various elements lay typically 10% from the measured ones, and within 25% four times in five, though small ones can be far off."}, "notes": ["The gradients are for atoms at rest. Vzz is the tensor's principal value of largest size. A coupling is the size of eQVzz/h, for the isotope's tabulated quadrupole moment Q (Stone, IAEA, INDC(NDS)-0833, 2021). A site's number counts its element's sites in the structure's order.", "Spin–orbit coupling is left out, which can move the gradients at and beside Sn. In our tests it moved some heavy elements' by next to nothing, and Bi's in Bi₂Se₃ by over half."], "caution": "Some of these results are doubtful; see the notes after them.", "values": {"sites": {"Ca": {"Vzz_1e21_V_per_m2": 0.77, "asymmetry": 0.15, "isotope": "43Ca", "quadrupole_coupling_size_MHz": 0.756, "highest_NQR_line_MHz": 0.162}, "Pd1": {"Vzz_1e21_V_per_m2": 2.11, "asymmetry": 0.0, "isotope": "105Pd", "quadrupole_coupling_size_MHz": 33.7, "highest_NQR_line_MHz": 10.1}, "Pd2": {"Vzz_1e21_V_per_m2": 2.31, "asymmetry": 0.0, "isotope": "105Pd", "quadrupole_coupling_size_MHz": 36.8, "highest_NQR_line_MHz": 11.0}, "Pd3": {"Vzz_1e21_V_per_m2": 2.59, "asymmetry": 0.09, "isotope": "105Pd", "quadrupole_coupling_size_MHz": 41.4, "highest_NQR_line_MHz": 12.4}, "Ga": {"Vzz_1e21_V_per_m2": -2.69, "asymmetry": 0.0, "Vzz_axis": "along c", "isotope": "69Ga", "quadrupole_coupling_size_MHz": 11.1, "highest_NQR_line_MHz": 5.57}, "Sn1": {"Vzz_1e21_V_per_m2": -9.43, "asymmetry": 0.0}, "Sn2": {"Vzz_1e21_V_per_m2": -2.16, "asymmetry": 0.22}}}, "structure": {"cell": {"a": 4.421, "c": 10.961}, "sites": [["Ca", "2g", 0, 0.5, 0.2535], ["Pd", "1a", 0, 0, 0], ["Pd", "1b", 0.5, 0.5, 0], ["Pd", "2g", 0, 0.5, 0.6291], ["Ga", "1c", 0.5, 0.5, 0.5], ["Sn", "1d", 0, 0, 0.5], ["Sn", "2g", 0, 0.5, 0.8677]], "relaxed_in": "r²SCAN", "starting_structure": "a guess, made by putting other elements into a known structure and scaling its cell"}, "ground_state": {"method": "r²SCAN", "program": "our DFT code", "energy_above_hull_meV_per_atom": 41, "magnetic_order": "none"}, "notes_on_the_results": {"notes": ["By Löwdin's projections, Ga's p orbital along the axis of Vzz holds 0.87 electrons, and the two across it 0.71 each on average. These counts move charge from anions to cations, so they compare only between sites with like neighbours, and to about 0.03 electron. In our tests an imbalance of under 0.2 electron followed the gradient poorly.", "The gradient at Pd1, Pd2 and Pd3 is what is left of large parts that cancel. In our repeats of gradients over 0.3 × 10²¹ V/m² that passed our other checks, our DFT code's and VASP's sizes differed by over a quarter at 3 of 36 sites of Pd and 12 of 55 of Pt.", "At Ca, Pd1, Pd2, Pd3, Sn1 and Sn2, a coarser mesh of k-points may change the gradient by up to a quarter, or by 0.04 × 10²¹ V/m² where it is small."]}, "run_times": {"this_property": ["Our DFT code, r²SCAN single point with electric field gradients (10 atoms, 1,960 k-points): 23 s on 16 vCPUs (AMD EPYC).", "Our DFT code, r²SCAN single point with electric field gradients (10 atoms, 800 k-points): 48 s on 4 vCPUs (AMD EPYC).", "Our DFT code, r²SCAN single point (10 atoms, 384 k-points): 40 s on 4 vCPUs (AMD EPYC).", "Together these used 12 vCPU-minutes."]}}